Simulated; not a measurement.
{"formula": "Pd5GaSb", "space_group": "P4/mmm", "property": "plasma frequency and Fermi velocity", "method": {"name": "r²SCAN", "program": "The DFT code and BoltzTraP2 26.3.1", "known_error": "In our tests on 28 metals, its plasma frequencies missed the measured ones by 13% in the median and were mostly too high, most of all in the magnets Fe and FeSn, at 1.7 and 2.6 times the measured."}, "notes": ["BoltzTraP2 interpolated the bands from 1092 irreducible k-points. The sums over the Fermi surface are at 300 K, without spin–orbit coupling. The plasma frequency is Drude's, unscreened. All electrons are taken to have one mean free path λ, which isn't calculated. Correlations that make electrons heavier are left out."], "values": {"plasma_frequency_eV": 3.39, "rms_fermi_velocity_1e5_m_per_s": 7.22, "resistivity_times_mean_free_path_1e-16_ohm_m2": 32.5, "lowest_plasma_frequency_eV": 3.04, "highest_plasma_frequency_eV": 4.0, "resistivity_times_mean_free_path_along_best_axis_1e-16_ohm_m2": 24.3, "resistivity_times_mean_free_path_along_worst_axis_1e-16_ohm_m2": 39.2}, "structure": {"cell": {"a": 3.995, "c": 7.243}, "sites": [["Pd", "1a", 0, 0, 0], ["Pd", "4i", 0, 0.5, 0.2573], ["Ga", "1c", 0.5, 0.5, 0], ["Sb", "1b", 0, 0, 0.5]], "relaxed_in": "r²SCAN", "starting_structure": "a calculated one from the Open Quantum Materials Database"}, "ground_state": {"method": "r²SCAN", "program": "dft", "energy_above_hull_meV_per_atom": 28, "magnetic_order": "none"}, "notes_on_the_results": {"notes": ["The plasma frequency is 3.04 eV in the ab plane and 4.00 along c, with a root mean square of 3.39. On their own k-mesh, these sums have 0.14 states per eV and atom at the Fermi level.", "The resistivity times λ is 39.2 × 10⁻¹⁶ Ω m² in the ab plane and 24.3 along c, with a harmonic mean of 32.5."]}, "run_times": {"this_property": ["r²SCAN single point with band energies, 2 runs (7 atoms, 384 k-points): 14 s (bands at 75 k-points) and 17 s (bands at 175 k-points) on 4 vCPUs (AMD EPYC).", "r²SCAN single point with band energies, 5 runs (7 atoms, 384 k-points): from 8 s (bands at 405 k-points) to 15 s (bands at 320 k-points) on 16 vCPUs (AMD EPYC), summing to 62 s.", "BoltzTraP2, band interpolation and Boltzmann transport, 4 runs (7 atoms, 6 bands): from 9 s (75 irreducible k-points) to 15 s (1,092 irreducible k-points) on 4 vCPUs (AMD EPYC), summing to 45 s.", "Together these used 22 vCPU-minutes."]}}